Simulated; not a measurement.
{"formula": "Zr3NiIr2ZnAl2", "space_group": "Amm2", "property": "relaxed structure and formation energy", "method": {"name": "r²SCAN", "program": "dft", "known_error": "On alloys and other crystals with few anions or none in our tests, it missed measured formation enthalpies by 0.05 eV per atom and volumes by 1.5% on average. Its competing phases and elements may have used any of our builds. Put on one zero, their energies agreed within 0.13 meV per atom in nine of ten, but about one magnetic run in fifty ended in another state."}, "notes": ["A learned potential took the relaxation's first steps, and DFT finished it. No distortion of lower symmetry was looked for, except any that an order of spins or orbitals brings, so the crystal may be unstable against one.", "The values with spin–orbit coupling rest on a further run, with no atom moved. All the others leave it out.", "The hull is built from a list of measured and predicted phases of these elements, in the same method. Most of those were relaxed by a learned potential and then loosely by DFT, which in a few left the potential's cell as it was.", "In our tests the cohesive energies of 22 transition metals missed by 0.4 eV per atom on average, and a compound carries its elements' errors in proportion.", "The states at the Fermi level are averaged over about 0.1 eV.", "A label such as Zr1 counts that element's sites, in the structure's order.", "Our list of phases has no other structure of this formula, so none was compared."], "values": {"formation_energy_eV_per_atom": -0.823, "energy_above_hull_meV_per_atom": 18, "cohesive_energy_eV_per_atom": 5.78, "band_gap_eV": 0.0, "states_at_fermi_level_per_eV_per_atom": 0.52, "unenhanced_sommerfeld_coefficient_mJ_per_K2_per_mol_of_atoms": 1.23, "density_g_per_cm3": 9.24, "volume_Å3_per_atom": 16.7, "magnetic_order": "none", "formation_energy_with_spin_orbit_eV_per_atom": -0.823, "band_gap_with_spin_orbit_eV": 0.0, "states_at_fermi_level_with_spin_orbit_per_eV_per_atom": 0.55, "dimensions_of_bonding": 3, "is_polar": true, "nearest_neighbours_Å": {"Ni–Al": 2.44, "Ni–Zn": 2.5, "Ir–Al": 2.71, "Zr–Ir": 2.75}, "neighbours": {"Zr1": "4 Ir at 2.77 Å, 1 Ni at 2.90 Å, 2 Zn at 2.97 Å, 4 Al at 3.06 Å and 2 Zr at 3.45 Å", "Zr2": "4 Ir (2 at 2.75 and 2 at 2.77 Å), 1 Ni at 2.86 Å, 2 Zn at 3.01 Å, 4 Al (2 at 3.04 and 2 at 3.06 Å) and 2 Zr at 3.45 Å", "Ni": "4 Al at 2.44 Å, 2 Zn at 2.50 Å and 3 Zr (2 at 2.86 and 1 at 2.90 Å)", "Ir": "2 Al at 2.71 Å, 6 Zr (2 at 2.75 and 4 at 2.77 Å) and 1 Zn at 2.76 Å", "Zn": "2 Ni at 2.50 Å (87° apart), 2 Ir at 2.76 Å, 6 Zr (2 at 2.97 and 4 at 3.01 Å) and 2 Al at 3.06 Å", "Al": "2 Ni at 2.44 Å (90° apart), 2 Ir at 2.71 Å, 1 Al at 2.98 Å, 6 Zr (2 at 3.04 and 4 at 3.06 Å) and 1 Zn at 3.06 Å"}, "shortest_distances_of_other_pairs_Å": {"Ni–Ni": 3.45, "Ir–Ir": 3.45, "Zn–Zn": 3.45}, "lowest_mixture_of_other_formulas": [{"formula": "Zr6Ir5Al7", "space_group": "P6_3/mcm", "share_of_atoms": 0.364, "formation_energy_eV_per_atom": -1.01, "structure_is_by_analogy": true}, {"formula": "ZrIrZn", "space_group": "Cmcm", "share_of_atoms": 0.333, "formation_energy_eV_per_atom": -0.81, "structure_is_from": "Alexandria"}, {"formula": "ZrNiAl", "space_group": "P-62m", "share_of_atoms": 0.182, "formation_energy_eV_per_atom": -0.677, "structure_is_from": "the Materials Project"}, {"formula": "Ni2ZrAl", "space_group": "P6_3/mmc", "share_of_atoms": 0.081, "formation_energy_eV_per_atom": -0.639, "structure_is_from": "OQMD"}, {"formula": "Zr2NiIr", "space_group": "Pmn2_1", "share_of_atoms": 0.04, "formation_energy_eV_per_atom": -0.73, "structure_is_by_analogy": true}], "energy_above_that_mixture_meV_per_atom": 18}, "structure": {"cell": {"a": 3.446, "b": 12.231, "c": 7.134}, "sites": [["Zr", "2a", 0, 0, 0], ["Zr", "4d", 0, 0.1995, 0.3843], ["Ni", "2a", 0, 0, 0.5933], ["Ir", "4e", 0.5, 0.1699, 0.0844], ["Zn", "2b", 0.5, 0, 0.3385], ["Al", "4e", 0.5, 0.122, 0.7134]], "relaxed_in": "r²SCAN", "before_relaxation": {"source": "a calculated one from the Open Quantum Materials Database", "space_group": "Amm2", "cell": {"a": 3.494, "b": 12.288, "c": 7.137}, "sites": [["Zr", "2a", 0, 0, 0], ["Zr", "4d", 0, 0.1998, 0.3863], ["Ni", "2a", 0, 0, 0.5973], ["Ir", "4e", 0.5, 0.1697, 0.0866], ["Zn", "2b", 0.5, 0, 0.34], ["Al", "4e", 0.5, 0.1227, 0.7157]]}}, "notes_on_the_results": {"notes": ["The formation energy is relative to ω-Zr (lower in r²SCAN than its usual form), ferromagnetic fcc Ni, fcc Ir, hcp Zn and fcc Al.", "No lower state came from starting with parallel spins."]}, "run_times": {"relaxation_and_ground_state": ["The learned potential PET-OMat, first guess at the structure, which DFT may not use (9 atoms): 10 s on 4 vCPUs (Intel Xeon).", "r²SCAN single point, 5 runs (9 atoms): from 12 s (224 k-points, light settings) to 29 s (600 k-points) on 4 vCPUs (Intel Xeon), summing to 99 s.", "r²SCAN relaxation, 2 runs (9 atoms): 15 s (240 k-points, 6 steps) and 21 s (600 k-points, 5 steps) on 16 vCPUs (AMD EPYC).", "r²SCAN single point with band energies (9 atoms, 288 k-points, bands at 228 k-points): 14 s on 16 vCPUs (AMD EPYC).", "r²SCAN single point with density of states (9 atoms, 144 k-points, 1,152-point k-mesh for the density of states): 9 s on 16 vCPUs (AMD EPYC).", "r²SCAN+SOC single point with density of states (9 atoms, 144 k-points, 1,152-point k-mesh for the density of states): 35 s on 16 vCPUs (AMD EPYC).", "Together these used 32 vCPU-minutes."]}}